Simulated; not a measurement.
{"material": "amorphous SiO₂/largely crystalline HfO₂ with an oxide layer of 50% Li and 50% Sc", "family": "dipole layers between amorphous silica and largely crystalline hafnia", "design": {"dopant": "Sc", "codopant": "Li", "share": 50}, "added_cations_1e14_per_cm2": {"Li": 3.63, "Sc": 3.63}, "method": "Learned potentials made this structure. NEP89 quenched the two films, and PET-MAD relaxed them, and then, with every mass set to 25 u, melted the middle of the stack at 5000 K, held it at 3200 K for 4.5 ps, cooled it to 1400 K in 9 ps and then to 100 K, and relaxed it. r²SCAN at 500 eV (PAW, Γ point, dipole correction) then relaxed it for up to 12 steps, towards 0.12 eV/Å. Atoms tagged 0 stayed where the potentials put them, and those tagged 2 moved as one body. The undoped stacks' and crystalline oxides' values were calculated beforehand in the DFT code, with the same PAW files. A threshold shift is the vacuum step of a blank, which is the same stack with a layer of HfO₂, less this stack's.", "check_against_measurements": "This method missed its check: for six elements, differences between mean shifts were 0.32 V off, where 0.25 was allowed and predicting no change gives 0.44. That supports a large change's direction, and not its size. The other quantities are unchecked. No measured shift was compared for Li. Measured with Sc alone, in other stacks: −0.05 V for a whole film of its oxide, with fixed charge taken out (Adachi et al., ECS Transactions 11(4), 157, 2007).", "limits": "There is no silicon channel, gate metal or fixed charge, and the layer was put at the interface by hand. The potentials have no explicit long-range electrostatics. PET-MAD's energies favour large dipoles more than r²SCAN's do, so it probably exaggerates differences between layers. The slab's free faces can set its gap. The melt's height is fixed by an assumed volume for each oxide, which the added thickness mostly repeats.", "note": "This is one small glass. Its step scatters from glass to glass by 0.6 to 1.2 V, depending on the layer, so only the mean of many is a prediction. A state's shares are as the DFT code divides it among the atoms, and another division would give other shares.", "zero_of_the_shifts": "The blank only adds HfO₂ to HfO₂, which should shift nothing, yet its vacuum step lies 0.26 ± 0.05 V from that of the stack with no layer, for an unknown cause. So the zero of these shifts is unsure by about that much, and those from the blank were mostly more negative than the measured ones.", "threshold_shift_of_all_cells_V": {"mean": -0.654, "standard_error": 0.082, "cells": 128, "mean_from_the_stack_with_no_layer": -0.389}, "r2SCAN": {"vacuum_step_hafnia_less_silica_eV": -1.772, "slab_gap_eV": 4.317, "highest_filled_state_shares": {"Si": 0.02, "O": 0.94, "Hf": 0.01, "Sc": 0.01, "Li": 0.02}, "lowest_empty_state_shares": {"Si": 0.0, "O": 0.39, "Hf": 0.59, "Sc": 0.01, "Li": 0.01}, "threshold_shift_V": -0.31, "largest_force_left_eV_per_angstrom": 0.108, "dopants": {"Li": {"effective_coordination_number": 3.03, "oxygen_bond_angstrom": 1.961, "share_of_its_oxygens_on_Si": 0.75, "share_of_its_oxygens_on_Hf": 0.67}, "Sc": {"effective_coordination_number": 4.86, "oxygen_bond_angstrom": 2.073, "share_of_its_oxygens_on_Si": 0.5, "share_of_its_oxygens_on_Hf": 0.72}}, "Si_O_Si_bridges": 40, "oxygens_on_one_Si": 16, "O_O_bonds": 0}, "structure_from_the_learned_potentials": {"cell_angstrom": [10.5, 10.5, 28.0], "elements": "Si Si Si O O Si O Si O O O O O Si O Si O Si O O O Si O O Si O O O O O Si Si Si O Si Si O Si O O O O Si O Si O O O O O Si Si O O O Si Si O O O Si O O Si O O O O O O O O Hf O O O Hf O O O O O O O O O O O Hf Hf O O O O Hf O Hf Hf Hf Hf Hf O O O O Hf O Hf O Hf Hf O O O O Hf O O Hf O Hf Hf Hf O O Hf Hf O Hf Hf O O O O Hf O O O O O O O O O O O Sc O Li O O O Li Li Sc O Sc O Li Sc", "tags": "1000001001111010101000100000111111001100000110100011111111101111011010001222122122122221111112211121212112121222112111222112211122122121112212211111111111111111", "positions_angstrom": [[5.94, 5.502, 12.142], [4.351, 6.326, 8.89], [2.448, 8.462, 8.041], [2.838, 4.144, 6.201], [7.627, 9.33, 5.343], [5.653, 1.527, 7.791], [5.114, 0.808, 9.112], [7.677, 0.293, 6.038], [6.146, 0.677, 6.471], [2.7, 3.32, 14.018], [7.306, 8.494, 15.343], [3.688, 6.292, 10.362], [4.553, 4.576, 11.959], [7.079, 5.138, 6.144], [9.02, 10.171, 12.096], [1.261, 4.443, 6.451], [2.021, 4.241, 10.472], [0.442, 7.311, 6.392], [3.068, 0.79, 10.749], [1.574, 8.473, 6.658], [0.241, 3.421, 5.65], [9.214, 2.897, 5.966], [7.048, 4.751, 11.218], [8.537, 1.519, 5.307], [8.112, 7.9, 5.974], [5.745, 7.101, 8.732], [7.882, 7.853, 7.594], [10.353, 6.924, 7.843], [9.665, 4.244, 10.21], [0.718, 10.43, 10.777], [0.07, 7.612, 9.313], [9.627, 10.186, 10.595], [0.51, 6.803, 15.331], [0.515, 6.302, 10.159], [7.291, 6.694, 8.584], [4.309, 4.074, 6.88], [4.742, 9.215, 10.622], [4.837, 8.444, 12.048], [3.362, 9.729, 8.389], [4.557, 2.524, 7.192], [8.149, 4.062, 5.582], [8.451, 0.153, 7.456], [8.473, 1.536, 8.324], [9.51, 8.709, 9.9], [4.0, 10.367, 9.758], [7.405, 5.312, 7.735], [1.434, 8.459, 9.269], [3.285, 7.091, 7.956], [7.002, 2.208, 8.394], [9.685, 7.836, 5.539], [1.766, 0.663, 11.738], [8.603, 5.316, 10.95], [8.237, 6.505, 9.862], [6.34, 5.426, 13.725], [9.067, 5.89, 12.354], [7.351, 2.372, 14.497], [3.088, 5.144, 11.34], [9.031, 0.961, 9.752], [2.305, 5.553, 12.684], [4.376, 4.826, 8.314], [2.323, 4.902, 14.166], [5.817, 7.115, 11.868], [0.823, 5.301, 14.746], [0.658, 4.74, 9.662], [0.984, 4.418, 8.071], [0.914, 1.849, 12.512], [2.268, 10.496, 13.149], [9.368, 2.627, 7.564], [5.825, 1.912, 14.322], [7.318, 6.586, 5.409], [1.026, 5.926, 5.813], [5.529, 4.662, 5.954], [1.125, 9.638, 18.537], [3.799, 6.258, 20.87], [6.286, 1.012, 22.63], [3.799, 9.757, 20.872], [6.204, 2.883, 18.552], [6.329, 6.258, 20.673], [1.082, 6.254, 20.694], [5.143, 4.563, 19.122], [6.285, 4.509, 22.627], [3.487, 1.004, 22.69], [7.871, 6.159, 16.433], [8.726, 8.006, 22.693], [1.041, 4.504, 22.65], [6.286, 8.014, 22.623], [9.056, 2.751, 20.878], [0.058, 1.092, 15.02], [6.34, 9.604, 18.51], [3.423, 6.926, 16.691], [5.144, 7.982, 18.993], [7.913, 2.323, 17.601], [4.611, 7.973, 15.356], [6.328, 9.765, 20.669], [2.338, 6.255, 22.273], [7.627, 4.598, 18.625], [1.023, 6.29, 18.624], [8.757, 4.225, 17.065], [10.173, 1.003, 21.173], [9.315, 0.964, 16.78], [7.579, 9.756, 22.258], [2.383, 0.755, 18.557], [1.083, 9.756, 20.692], [4.949, 2.759, 17.074], [3.28, 0.268, 15.417], [2.338, 2.753, 22.273], [2.274, 2.439, 16.656], [10.17, 4.502, 21.176], [5.299, 6.088, 16.908], [7.579, 6.256, 22.26], [2.338, 9.755, 22.274], [9.055, 9.754, 20.876], [2.548, 5.405, 17.749], [5.374, 0.984, 19.032], [6.33, 2.754, 20.67], [1.147, 2.558, 18.375], [0.086, 4.473, 18.939], [8.034, 10.055, 17.467], [7.578, 2.752, 22.259], [3.486, 8.005, 22.689], [4.917, 4.507, 21.154], [1.95, 1.564, 14.668], [6.396, 6.23, 18.596], [1.083, 2.749, 20.691], [3.801, 2.756, 20.874], [8.813, 8.176, 16.737], [6.27, 6.747, 15.257], [1.916, 7.646, 15.344], [4.916, 8.009, 21.152], [4.918, 1.007, 21.153], [10.424, 9.62, 16.903], [1.042, 8.006, 22.65], [8.725, 4.502, 22.691], [8.002, 0.921, 15.054], [10.172, 8.005, 21.175], [5.398, 10.142, 16.833], [10.352, 1.025, 18.817], [3.396, 7.99, 12.57], [1.042, 1.007, 22.65], [8.728, 1.002, 22.692], [3.434, 5.43, 15.207], [9.056, 6.255, 20.881], [3.485, 4.507, 22.688], [2.304, 8.041, 18.048], [10.425, 6.511, 16.877], [5.342, 9.456, 13.252], [9.565, 1.221, 13.215], [7.623, 7.844, 18.39], [9.248, 7.637, 12.958], [10.262, 2.872, 16.929], [8.231, 2.668, 13.155], [10.409, 8.014, 19.106], [3.593, 4.016, 16.689], [8.384, 4.626, 13.587], [3.174, 8.98, 14.212], [9.797, 7.671, 14.771], [6.098, 10.241, 14.95], [7.794, 3.677, 15.39], [4.643, 3.208, 13.581], [3.924, 1.083, 17.225]]}, "structure_after_r2SCAN": {"cell_angstrom": [10.5, 10.5, 28.0], "elements": "Si Si Si O O Si O Si O O O O O Si O Si O Si O O O Si O O Si O O O O O Si Si Si O Si Si O Si O O O O Si O Si O O O O O Si Si O O O Si Si O O O Si O O Si O O O O O O O O Hf O O O Hf O O O O O O O O O O O Hf Hf O O O O Hf O Hf Hf Hf Hf Hf O O O O Hf O Hf O Hf Hf O O O O Hf O O Hf O Hf Hf Hf O O Hf Hf O Hf Hf O O O O Hf O O O O O O O O O O O Sc O Li O O O Li Li Sc O Sc O Li Sc", "tags": "1000001001111010101000100000111111001100000110100011111111101111011010001222122122122221111112211121212112121222112111222112211122122121112212211111111111111111", "positions_angstrom": [[5.926, 5.334, 12.046], [4.351, 6.326, 8.89], [2.448, 8.462, 8.041], [2.838, 4.144, 6.201], [7.627, 9.33, 5.343], [5.653, 1.527, 7.791], [5.128, 0.793, 9.114], [7.677, 0.293, 6.038], [6.146, 0.677, 6.471], [2.747, 3.085, 13.91], [7.294, 8.243, 15.236], [3.657, 6.239, 10.343], [4.546, 4.415, 11.823], [7.079, 5.138, 6.144], [9.049, 10.047, 12.052], [1.261, 4.443, 6.451], [1.995, 4.163, 10.436], [0.442, 7.311, 6.392], [3.105, 0.695, 10.78], [1.574, 8.473, 6.658], [0.241, 3.421, 5.65], [9.214, 2.897, 5.966], [7.027, 4.62, 11.089], [8.537, 1.519, 5.307], [8.112, 7.9, 5.974], [5.745, 7.101, 8.732], [7.882, 7.853, 7.594], [10.353, 6.924, 7.843], [9.648, 4.183, 10.14], [0.706, 10.441, 10.66], [0.092, 7.574, 9.314], [9.619, 10.144, 10.54], [0.501, 6.511, 15.236], [0.5, 6.256, 10.165], [7.291, 6.694, 8.584], [4.309, 4.074, 6.88], [4.782, 9.125, 10.565], [4.835, 8.301, 11.969], [3.362, 9.729, 8.389], [4.557, 2.524, 7.192], [8.149, 4.062, 5.582], [8.451, 0.153, 7.456], [8.473, 1.536, 8.324], [9.518, 8.671, 9.851], [4.038, 10.317, 9.754], [7.405, 5.312, 7.735], [1.462, 8.405, 9.29], [3.285, 7.091, 7.956], [7.002, 2.208, 8.394], [9.685, 7.836, 5.539], [1.759, 0.542, 11.703], [8.569, 5.22, 10.885], [8.222, 6.477, 9.868], [6.327, 5.191, 13.622], [9.016, 5.73, 12.316], [7.326, 2.17, 14.413], [3.087, 5.043, 11.279], [8.99, 0.938, 9.756], [2.349, 5.404, 12.659], [4.376, 4.826, 8.314], [2.351, 4.656, 14.093], [5.797, 6.954, 11.815], [0.831, 5.011, 14.656], [0.642, 4.7, 9.648], [0.984, 4.418, 8.071], [0.932, 1.72, 12.518], [2.192, 10.27, 13.082], [9.368, 2.627, 7.564], [5.814, 1.683, 14.226], [7.318, 6.586, 5.409], [1.026, 5.926, 5.813], [5.529, 4.662, 5.954], [1.099, 9.362, 18.425], [3.796, 5.973, 20.756], [6.283, 0.727, 22.515], [3.796, 9.473, 20.758], [6.207, 2.608, 18.44], [6.325, 5.974, 20.559], [1.078, 5.969, 20.58], [5.134, 4.283, 19.004], [6.282, 4.225, 22.513], [3.483, 0.719, 22.576], [7.861, 5.91, 16.355], [8.723, 7.721, 22.579], [1.037, 4.22, 22.536], [6.283, 7.73, 22.509], [9.052, 2.466, 20.764], [0.077, 0.856, 14.974], [6.316, 9.323, 18.394], [3.436, 6.672, 16.613], [5.117, 7.696, 18.871], [7.931, 2.065, 17.518], [4.592, 7.688, 15.229], [6.325, 9.48, 20.555], [2.334, 5.97, 22.159], [7.623, 4.327, 18.538], [1.021, 6.019, 18.512], [8.776, 3.98, 16.994], [10.17, 0.718, 21.059], [9.309, 0.707, 16.697], [7.576, 9.471, 22.143], [2.355, 0.482, 18.44], [1.079, 9.471, 20.578], [4.974, 2.473, 16.956], [3.246, 0.006, 15.339], [2.334, 2.469, 22.159], [2.287, 2.207, 16.566], [10.167, 4.218, 21.061], [5.305, 5.827, 16.804], [7.575, 5.971, 22.146], [2.334, 9.47, 22.16], [9.052, 9.469, 20.762], [2.561, 5.146, 17.671], [5.359, 0.706, 18.921], [6.327, 2.469, 20.556], [1.137, 2.297, 18.269], [0.065, 4.206, 18.84], [8.002, 9.795, 17.34], [7.575, 2.468, 22.145], [3.483, 7.72, 22.575], [4.914, 4.223, 21.04], [1.954, 1.35, 14.609], [6.398, 5.951, 18.482], [1.08, 2.465, 20.577], [3.798, 2.472, 20.76], [8.798, 7.913, 16.635], [6.266, 6.497, 15.158], [1.899, 7.362, 15.266], [4.913, 7.724, 21.037], [4.915, 0.723, 21.039], [10.405, 9.347, 16.796], [1.038, 7.722, 22.536], [8.721, 4.218, 22.577], [8.008, 0.722, 14.951], [10.168, 7.721, 21.061], [5.38, 9.863, 16.725], [10.336, 0.75, 18.711], [3.378, 7.864, 12.449], [1.039, 0.722, 22.536], [8.725, 0.717, 22.578], [3.44, 5.168, 15.156], [9.053, 5.97, 20.767], [3.482, 4.222, 22.574], [2.282, 7.783, 17.946], [10.414, 6.208, 16.776], [5.349, 9.272, 13.186], [9.571, 1.069, 13.194], [7.597, 7.588, 18.291], [9.242, 7.475, 12.882], [10.267, 2.618, 16.836], [8.204, 2.49, 13.077], [10.392, 7.737, 18.992], [3.626, 3.754, 16.596], [8.38, 4.421, 13.509], [3.128, 8.741, 14.143], [9.79, 7.39, 14.686], [6.131, 10.016, 14.859], [7.78, 3.448, 15.329], [4.635, 2.906, 13.347], [3.92, 0.809, 17.13]]}, "run_times": ["melt and quench of 2 cells with the learned potential PET-MAD, 64 runs (160 atoms): 2,253 to 5,041 s each on 4 vCPUs (AMD EPYC, Intel Xeon).", "r²SCAN relaxation, 128 runs (160 atoms): 98 to 742 s each on 16 vCPUs (AMD EPYC, Intel Xeon).", "HSE06 single point, 4 runs (160 atoms): 437 to 565 s each on 16 vCPUs (AMD EPYC)."]}